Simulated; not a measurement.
{"formula": "CsCaCl3", "space_group": "Pm-3m", "property": "an insulator's gap by self-consistent GW, with excitons in the screening", "method": {"name": "QSGW with the vertex, starting from the crystal as relaxed in r²SCAN+rVV10", "program": "VASP 6.6.1; our DFT code", "as_run": ["QSGW with the vertex, by VASP on top of our DFT code's G₀W₀, on the structure that r²SCAN+rVV10 relaxed in our DFT code, without spin–orbit coupling or phonons. Starting from HSE06, the levels and orbitals are iterated in both G and the screening, first plainly and then with the attraction between electrons and holes in the screening."], "by_quantity": ["band gap, least direct gap: QSGW with the vertex"], "in_general": "Quasiparticle self-consistent GW, with a vertex that adds the attraction between electrons and holes to its screening, and so removes most of plain QSGW's excess. A like method missed measured gaps by 0.3 eV on average over 101 crystals (Großmann and colleagues, 2025). Spin–orbit coupling and phonons, which both narrow gaps, are left out. Our DFT code calculates the first step and VASP the further cycles. Our own scripts extrapolate the first step in plane waves and k-points, add the cycles' change, corrected for their coarse mesh, and interpolate onto denser bands.", "caveats": ["The vertex's step is from 8 k-points, with 19 filled bands and 65 empty ones. The numerical error is about ±0.30 eV, its largest part from the vertex's bands and cycles."]}, "notes": ["QSGW with the vertex, by VASP on top of our DFT code's G₀W₀, on the structure that r²SCAN+rVV10 relaxed in our DFT code, without spin–orbit coupling or phonons. Starting from HSE06, the levels and orbitals are iterated in both G and the screening, first plainly and then with the attraction between electrons and holes in the screening.", "The attraction between electrons and holes makes the electrons screen more strongly, and that is what narrows the gap."], "values": {"band_gap_by_QSGW_with_the_vertex_in_eV": 8.95, "least_direct_gap_by_QSGW_with_the_vertex_in_eV": 9.1}, "structure": {"cell": {"a": 5.367}, "sites": [["Cs", "1a", 0, 0, 0], ["Ca", "1b", 0.5, 0.5, 0.5], ["Cl", "3c", 0, 0.5, 0.5]], "relaxed_in": "r²SCAN+rVV10", "starting_structure": "the ideal cubic perovskite, at the Materials Project's calculated volume"}, "notes_on_the_results": {"notes": ["Band gap by QSGW with the vertex: 8.95 eV, indirect, from R to Γ. The least direct gap is 9.10 eV, at Γ.", "Between the two edge states HSE06 gives a gap of 6.85 eV, one step of GW from it gives 8.75, QSGW gives 9.77 and QSGW with the vertex gives 8.95."], "on_the_method": {"uncertainty_of_the_calculation": {"band gap": "0.3 eV"}}}, "run_times": {"this_calculation": ["Our DFT code, G₀W₀@HSE06 quasiparticle energies with their ground state, 2 runs (5 atoms, 371 bands, 100 eV screening cutoff): 26 s (16 k-points) and 30 s (32 k-points) on 4 vCPUs (AMD EPYC).", "Our DFT code, G₀W₀@r²SCAN quasiparticle energies with their ground state, 3 runs (5 atoms, 2 k-points): from 12 s (371 bands, 100 eV screening cutoff) to 28 s (1,491 bands, 260 eV screening cutoff) on 4 vCPUs (AMD EPYC), summing to 56 s.", "Our DFT code, G₀W₀@r²SCAN quasiparticle energies with their ground state (5 atoms, 2 k-points, 2,828 bands, 400 eV screening cutoff): 18 s on 16 vCPUs (AMD EPYC).", "Our DFT code, r²SCAN+rVV10 single point with band energies (5 atoms, 54 k-points, bands at 3 k-points): 7 s on 4 vCPUs (AMD EPYC)."]}}